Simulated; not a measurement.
{"formula": "Sc2ZrAl6", "space_group": "P6/mmm", "property": "electric field gradients and quadrupole couplings", "method": {"name": "r²SCAN", "program": "dft", "known_error": "In our tests on 74 crystals, 83 quadrupole couplings of various elements lay typically 10% from the measured ones, and within 25% four times in five, though small ones can be far off."}, "notes": ["The gradients are for atoms at rest. Vzz is the tensor's principal value of largest size. A coupling is the size of eQVzz/h, for the isotope's tabulated quadrupole moment Q (Stone, IAEA, INDC(NDS)-0833, 2021)."], "caution": "Some of these results are doubtful; see the notes after them.", "values": {"sites": {"Sc": {"Vzz_1e21_V_per_m2": -3.27, "asymmetry": 0.0, "isotope": "45Sc", "quadrupole_coupling_size_MHz": 17.4, "highest_NQR_line_MHz": 3.73}, "Zr": {"Vzz_1e21_V_per_m2": -9.22, "asymmetry": 0.0, "isotope": "91Zr", "quadrupole_coupling_size_MHz": 39.2, "highest_NQR_line_MHz": 11.8}, "Al": {"Vzz_1e21_V_per_m2": 1.9, "asymmetry": 0.01, "Vzz_axis": "along c", "isotope": "27Al", "quadrupole_coupling_size_MHz": 6.72, "highest_NQR_line_MHz": 2.02}}}, "structure": {"cell": {"a": 7.693, "c": 3.179}, "sites": [["Sc", "2c", "1/3", "2/3", 0], ["Zr", "1a", 0, 0, 0], ["Al", "6k", 0.3336, 0, 0.5]], "relaxed_in": "r²SCAN", "starting_structure": "a calculated one from the Alexandria database"}, "ground_state": {"method": "r²SCAN", "program": "dft", "energy_above_hull_meV_per_atom": 51, "magnetic_order": "none"}, "notes_on_the_results": {"notes": ["By Löwdin's projections, Al's p orbital along the axis of Vzz holds 0.77 electrons, and the two across it 0.81 each on average. These counts move charge from anions to cations, so they compare only between sites with like neighbours, and to about 0.03 electron. In our tests an imbalance of under 0.2 electron followed the gradient poorly.", "At Sc and Zr, a coarser mesh of k-points may change the gradient by up to a quarter, or by 0.04 × 10²¹ V/m² where it is small."]}, "run_times": {"this_property": ["r²SCAN single point with electric field gradients (9 atoms, 3,146 k-points): 8 s on 16 vCPUs (AMD EPYC).", "r²SCAN single point with electric field gradients (9 atoms, 1,620 k-points): 16 s on 4 vCPUs (AMD EPYC).", "r²SCAN single point (9 atoms, 784 k-points): 15 s on 4 vCPUs (AMD EPYC).", "Together these used 4.2 vCPU-minutes."]}}